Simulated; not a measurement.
{"step": "CH2CH(CH2)O* → CH2CH(CH)O* + H*", "face": "Rh(211)", "about": "Part of a network of reactions for the thermal atomic layer deposition of Rh on itself. The slab was cut from the crystal at rev-vdW-DF2's lattice (a = 3.811 Å), and is 8.4 Å thick, with its lowest 50% of atoms held. It has (111) terraces three atoms wide, between (100) steps. In rev-vdW-DF2's tests of this slab with Cl, CO and an adatom, a finer k-mesh than the energies' moved an energy of adsorption by up to 0.02 eV (1.3%), a wider cell (where the site was the same) by 0.006 eV (0.4%), and more held layers by 0.03 eV (1.7%), where the percentages are of those energies' mean size. The clean slab has no moment in rev-vdW-DF2, but r²SCAN+rVV10 has a magnetic state that is 2 meV an atom lower, which isn't used.", "method": "Plane-wave PAW DFT in our DFT code. rev-vdW-DF2 made the structures and vibrations, from starts that learned potentials proposed, and r²SCAN+rVV10, optB88-vdW and RPBE are single points on those structures. optB88-vdW is close kin to rev-vdW-DF2, so their agreement shows little, and RPBE has no dispersion, so it binds large fragments too weakly. A star marks what is adsorbed. Each fragment is alone in its cell on a clean face, where a film that grows is crowded and rough. Energies are electronic, with no zero-point energy unless they say so. The slab is Rh72, with its lowest 36 atoms held, in a cell of 1.07 nm² by 25 Å, with a dipole correction. Its k-mesh is 2×2 shifted for structures and 3×3 for energies, which are extrapolated from a Gaussian smearing of 0.2 eV. Each energy had a search for lower electronic states. rev-vdW-DF2's also tested for a magnet, and the other methods have spin only where it found one. Wavenumbers are with the slab held still, so by the reduced mass the stretch of a bond to one of its atoms is too low, by up to about half where that atom is much the lighter. Reactants and products are each at their lowest found, and apart, from runs that aren't among those timed here. Atoms count as bonded within 1.22 times the sum of their covalent radii plus 0.1 Å, and hollows of different stacking aren't told apart.", "search": "The learned potential PET-MAD began 18 scans and 40 guesses with the bonds half made, and refined the lowest, which it also tried at 24 other places. Another learned potential climbed from 32 copies of the lowest tops. DFT tried 2 of the lowest paths, and a lower one may exist. Moves between sites and conformers are taken to be faster than the step. One calculator jumped between all these structures, which is the likely cause of any warning on its trajectory's energy.", "known_errors": ["Against 15 barriers of small molecules on Ru, Rh, Ir and NiAl, derived from measurements (three are those of functionals that match molecular beams, one of them RPBE), the mean absolute error was 0.41 eV (46% of the mean size) in rev-vdW-DF2, 0.50 (55%) in r²SCAN+rVV10, 0.35 (39%) in optB88-vdW and 0.16 (18%) in RPBE. On average rev-vdW-DF2 put the 7 from the gas 0.56 eV (77%) too low, the 5 splittings on the surface 0.29 eV (31%) too low and the 3 recombinations 0.28 eV (22%) too high. In rev-vdW-DF2, 29 differences between them of over 0.2 eV (0.87 on average) were 58% off, and 86% had the right sign. So rev-vdW-DF2 missed our pass mark (0.2 eV and 25%, with differences under 50% off and 85% right in sign). RPBE met it. Trends between faces are barely tested. No measured case had a halogen, a precursor or a large ligand, or was on Mo or a silicide.", "A random 162 steps were searched again on PET-MAD alone, about three times as hard and from another seed. In rev-vdW-DF2 its top was over 0.1 eV lower (about 14% of a typical barrier) in 24, and that much higher in 11. Only 10 of the lower ones were converged saddles that lead to the products, and those were at most 0.5 eV lower.", "As a test of the program alone, VASP made r²SCAN+rVV10 single points on the same structures for 1099 steps of smaller fragments without spin. Its barriers differed from our DFT code's by a mean 0.004 eV (0.6% of their mean size), and by at most 0.03."], "outcome": "The top is a saddle that was converged on DFT's forces, with a negative curvature along its mode. DFT relaxations from its two sides gave the structures before and after it. Those could stop at 0.05 eV/Å, so either may be a shelf and no true minimum.", "top_above_the_reactants_eV": {"rev-vdW-DF2": 0.31, "r²SCAN+rVV10": 0.2, "optB88-vdW": 0.4, "RPBE": 0.69, "range": "0.49 eV, 122% of their mean size (0.20 eV without RPBE)"}, "reaction_energy_eV": {"rev-vdW-DF2": -0.4, "r²SCAN+rVV10": -0.56, "optB88-vdW": -0.31, "RPBE": -0.01, "range": "0.55 eV, 172% of their mean size (0.25 eV without RPBE)", "signs": "too near zero to tell"}, "rates": {"about": "By transition-state theory, at kT/h over the highest in free energy of the top and the two sides, with no tunnelling, diffusion or count of equivalent paths. Where two fragments meet, a constant is per site, and is to be multiplied by both coverages. The adsorbate's atoms vibrate harmonically on a rigid slab, with imaginary modes and those under 50 cm⁻¹ raised to that, which understates the entropy of what is loosely bound.", "°C": [200, 300, 400], "forward": {"rev-vdW-DF2_zero_point_change_to_the_top_eV": -0.14, "rev-vdW-DF2_prefactor_over_the_top_at_300_°C_per_s": "4.6e+12", "log10_rate_constant_per_s": {"rev-vdW-DF2": [10.8, 11.2, 11.4], "r²SCAN+rVV10": [11.9, 12.1, 12.2], "optB88-vdW": [9.8, 10.3, 10.7], "RPBE": [6.7, 7.8, 8.6], "range": [5.2, 4.3, 3.6], "range_without_RPBE": [2.1, 1.8, 1.5]}}, "backward": {"rev-vdW-DF2_zero_point_change_to_the_top_eV": -0.01, "rev-vdW-DF2_prefactor_over_the_top_at_300_°C_per_s": "9.9e+12", "log10_rate_constant_per_s": {"rev-vdW-DF2": [5.5, 6.9, 7.8], "r²SCAN+rVV10": [4.8, 6.3, 7.3], "optB88-vdW": [5.5, 6.8, 7.8], "RPBE": [5.6, 6.9, 7.9], "range": [0.8, 0.6, 0.6], "range_without_RPBE": [0.7, 0.6, 0.5]}}}, "in_rev-vdW-DF2": {"apart": {"CH2CH(CH2)O*": "C to 1 Rh (×2); O to 2 Rh", "CH2CH(CH)O*": "C to 2 Rh; C to 1 Rh; O to 2 Rh", "H*": "H to 2 Rh"}, "along_the_path": {"before": {"eV_against_the_top_on_the_structures_mesh": -0.17, "parting_C1–H3_Å": 1.19, "bonded": "C to 2 Rh; H to 1 Rh; C to 1 Rh; O to 2 Rh"}, "top": {"eV_against_the_top_on_the_structures_mesh": 0.0, "parting_C1–H3_Å": 1.56, "bonded": "C to 2 Rh; H to 1 Rh; C to 1 Rh; O to 2 Rh"}, "after": {"eV_against_the_top_on_the_structures_mesh": -0.59, "parting_C1–H3_Å": 3.09, "bonded": "C to 2 Rh; H to 3 Rh; C to 1 Rh; O to 2 Rh"}}, "at_the_top": {"bonds_to_the_slab_Å": {"C1–Rh(s)": [2.08, 2.1], "H3–Rh(s)": [1.63], "C6–Rh(s)": [2.09], "O9–Rh(s)": [2.06, 2.11]}, "own_bonds_Å": {"C1–H2": 1.1, "C1–C4": 1.52, "C4–H5": 1.11, "C4–C6": 1.52, "C6–H7": 1.1, "C6–H8": 1.1, "C4–O9": 1.44}, "bader_charge_e": -0.7, "bader_charges_e": {"C1": -0.2, "H2": 0.04, "H3": -0.02, "C4": 0.49, "H5": 0.02, "C6": -0.12, "H7": 0.01, "H8": 0.01, "O9": -0.93}, "work_function_eV": {"clean": 5.15, "with_it": 4.83}, "d_band_centre_of_the_bonded_atoms_when_clean_eV": -1.76, "largest_move_of_a_slab_atom_Å": 0.13, "wavenumbers_cm-1": "774i 143 212 267 310 326 429 464 503 614 649 681 825 926 939 987 1038 1095 1156 1209 1253 1368 1842 2820 2919 2941 2975", "structure_Å": "C1 0.00 0.00 0.82; H2 -0.36 0.90 1.34; H3 -1.03 -0.90 1.57; C4 1.32 -0.46 1.41; H5 1.16 -0.79 2.46; C6 2.32 0.69 1.38; H7 3.28 0.37 1.82; H8 1.93 1.56 1.94; O9 1.89 -1.59 0.73; Rh(s) 0.12 0.38 -1.24; Rh(s) -1.35 -1.38 0.05; Rh(s) 2.58 1.26 -0.62; Rh(s) 2.23 -1.30 -1.33; Rh(s) 0.73 -3.14 0.03"}}, "run_times": ["a search for a fragment's poses with the learned potential PET-MAD (81 atoms): 417 s on 16 vCPUs (AMD EPYC).", "a search for a step's saddles with the learned potential PET-MAD (81 atoms): 739 s on 16 vCPUs (AMD EPYC).", "rev-vdW-DF2 search for a saddle and its ends in our DFT code, with the learned potential PET-MAD choosing the steps (81 atoms): 620 s on 16 vCPUs (AMD EPYC).", "rev-vdW-DF2 relaxation of a slab in our DFT code (72 atoms): 34 s on 16 vCPUs (AMD EPYC).", "rev-vdW-DF2 single point on a slab in our DFT code, with a search for lower electronic states, 3 runs (72 to 81 atoms): 25 to 778 s each on 16 vCPUs (AMD EPYC, Intel Xeon).", "r²SCAN+rVV10 single point on a slab in our DFT code, with a search for lower electronic states, 2 runs (72 to 81 atoms): 122 to 225 s each on 16 vCPUs (AMD EPYC, Intel Xeon).", "optB88-vdW single point on a slab in our DFT code, with a search for lower electronic states, 2 runs (72 to 81 atoms): 38 to 78 s each on 16 vCPUs (AMD EPYC).", "RPBE single point on a slab in our DFT code, with a search for lower electronic states, 2 runs (72 to 81 atoms): 29 to 57 s each on 16 vCPUs (AMD EPYC).", "searches for saddles and their ends with a learned potential, and not DFT (81 atoms): 20 s on one shared H100.", "rev-vdW-DF2 force constants of an adsorbate by finite differences in our DFT code, 2 runs (81 atoms): 382 to 1,749 s each on 16 vCPUs (AMD EPYC, Intel Xeon)."]}